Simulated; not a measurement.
{"formula": "Co(OH)Cl", "space_group": "P6_3mc", "property": "refractive index and optical absorption", "method": {"name": "r²SCAN+U+rVV10 by independent particles, moved to HSE06's gap, without excitons, local fields, phonons or spin–orbit coupling", "program": "dft", "known_error": "We have no test on magnets, and in our tests on 54 other crystals with direct gaps over 1.2 eV, it missed the refractive index measured below the gap by 3% on average."}, "notes": ["In a magnet one shift for all transitions is crude, and those within an ion's own shell, which colour many such crystals, are missing. Local fields would lower the index and the absorption most for light polarised perpendicular to its layers. In our tests on four layered semiconductors, that index less the one within the layers was 0.2 to 0.6 too high, so a large birefringence may be half the real one, and a small one many times too small or of the wrong sign.", "The onsets share the error of HSE06's gap. In our tests on 44 magnetic insulators of 3d metals, HSE06 missed the measured gap, mostly an edge of absorption, by 0.7 eV on average, and was usually too wide.", "The remaining notes are on the crystal's structure and ground state.", "In our tests on oxides, the gap in r²SCAN with a U missed measured ones by 0.5 eV on average, and was about as often too wide as too narrow.", "r²SCAN+U+rVV10 can choose the wrong magnetic order, or give one to a crystal that really has none."], "structure": {"cell": {"a": 3.367, "c": 10.059}, "sites": [["Co", "2b", "1/3", "2/3", 0], ["O", "2a", 0, 0, 0.0758], ["H", "2a", 0, 0, 0.1723], ["Cl", "2b", "1/3", "2/3", 0.3424]], "relaxed_in": "r²SCAN+U+rVV10 (U = 2.3 eV on Co)", "starting_structure": "a calculated one from the Alexandria database"}, "values": {"refractive_index_at_long_wavelengths": 1.86, "electronic_permittivity": 3.45, "refractive_index_at_589_nm": 1.89, "birefringence_at_long_wavelengths": 0.001, "birefringence_at_589_nm": 0.002, "abbe_number": 39, "onset_of_direct_absorption_at_1_per_μm_eV": 4.78, "onset_above_band_gap_eV": 0.22, "onset_of_direct_absorption_at_10_per_μm_eV": 4.96, "direct_absorption_at_589_nm_per_μm": 0, "efficiency_of_an_ideal_solar_cell_0.5_μm_thick_by_direct_absorption_percent": 0.0}, "ground_state": {"method": "r²SCAN+U+rVV10", "program": "dft", "energy_above_hull_meV_per_atom": 29, "magnetic_order": "antiferromagnetic"}, "notes_on_the_results": {"notes": ["Every transition is moved up by 1.10 eV, which makes the least direct gap 4.56 eV, as in HSE06. That is also its band gap.", "The transition across r²SCAN+U+rVV10's least direct gap, at A, is forbidden or nearly so: its Kane energy 2|p|²/m is under 0.01 eV. The first transition at that point whose mean Kane energy is 1 eV or more lies 1.82 eV higher.", "Some polarisation reaches 1 per μm at 4.77 eV, and at 4.89 eV all of them do, a spread of 0.12 eV. By axis, it is first reached at 4.77 eV across c and 4.89 eV along c.", "Up to 12 eV, the mean ε₂, smoothed by 0.1 eV, has 6 peaks, of which the lowest in energy and the most prominent are 0.91 at 5.1 eV, 1.8 at 6.0 eV, 3.2 at 7.5 eV and 4.9 at 10.5 eV.", "The remaining notes are on the crystal's structure and ground state.", "The crystal lies 29 meV per atom above another structure of this formula, one built by analogy with a form of CuOHCl, in space group P2_1/c."]}, "run_times": {"this_property": ["HSE06 single point with band energies (8 atoms, 72 k-points, bands at 1 k-point, spin-polarised): 18 s on 16 vCPUs (Intel Xeon).", "r²SCAN+U+rVV10 single point with independent-particle optics (8 atoms, 484 k-points, 64 bands, k·p interpolation between the k-points, spin-polarised): 63 s on 4 vCPUs (AMD EPYC).", "r²SCAN+U+rVV10 single point with independent-particle optics (8 atoms, 484 k-points, 1 k-point for the optics, 23 empty bands, spin-polarised): 48 s on 4 vCPUs (AMD EPYC).", "Together these used 12 vCPU-minutes."]}}